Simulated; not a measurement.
{"formula": "AgAlGeO4", "space_group": "I-4", "property": "lattice thermal conductivity", "of": {"temperature_K": 300}, "method": {"name": "the phonons' Boltzmann equation with three-phonon, four-phonon and isotope scattering, and wave-like tunnelling between branches, on forces from r²SCAN", "program": "The DFT code, phono3py 4.13 and FourPhonon 1.3, with our own scripts for the force constants", "known_error": "In our test of r²SCAN near 300 K on 44 crystals that are bonded in three dimensions, it lay typically 13% above single crystals' measured values and 50% above polycrystals', and one in ten was off by a factor of 2."}, "notes": ["The crystal is taken as perfectly ordered, and any mixing of its elements on one kind of site, as in a solid solution, would usually lower the conductivity, and greatly if their masses differ widely.", "The conductivity is a mean over directions, for the perfect lattice as it is at 0 K, whether or not that survives to this temperature.", "The force constants were fitted to the forces in 206 randomly displaced supercells, with Born charges found by perturbation theory with r²SCAN.", "The strongest bonds set the cubic forces' share, which says little of a loosely held atom.", "The carriers' medians are weighted by the heat that each mode carries, and that of the free path needn't be the product of the other two. These medians follow whichever modes still carry the heat, so more scattering can raise them.", "Branches are counted from the lowest at each wavevector.", "The phonons' mesh has 1,694 wavevectors, and a listed mode's share of the heat is that of all its equivalent wavevectors together. The modes nearest Γ also stand for the longer waves that the mesh misses, so their shares, and those of the lowest frequencies, depend on the mesh.", "Tunnelling between branches is in the conductivity, and is left out of the shares of the heat and of the medians.", "Wavevectors q are in the reciprocal axes of the conventional cell.", "The remaining notes are on the crystal's structure and ground state.", "r²SCAN puts Cu's and Ag's filled d levels too high, so such a compound's gap is typically 0.8 to 1.5 eV too narrow, and can close."], "values": {"conductivity_W_per_m_K": 3.0, "conductivity_by_axis_W_per_m_K": {"a": 3.1, "b": 3.1, "c": 2.7}, "isotopically_pure_conductivity_W_per_m_K": 3.0, "conductivity_in_100_nm_grains_W_per_m_K": 2.2, "conductivity_by_axis_within_one_100_nm_grain_W_per_m_K": {"a": 2.3, "b": 2.3, "c": 1.9}, "frequency_below_which_heat_is_carried_in_100_nm_grains_cm-1": {"50%": 76, "90%": 291}, "percent_of_heat_by_the_lowest_three_branches_in_100_nm_grains": 52, "lattice_thermal_diffusivity_mm2_per_s": 1.4, "isochoric_heat_capacity_MJ_per_m3_K": 2.1, "heat_carriers": {"median_free_path_nm": 15, "median_speed_km_per_s": 2.1, "median_lifetime_ps": 8.2, "percent_of_heat_capacity_that_carries_half_the_heat": 1.2}, "frequency_below_which_heat_is_carried_cm-1": {"50%": 42, "90%": 265}, "percent_of_heat_by_frequency_cm-1": {"0 to 50": 56, "50 to 100": 12, "100 to 150": 14, "150 to 200": 5, "200 to 250": 3, "250 to 300": 5, "300 to 350": 3, "over 350": 3}, "percent_of_heat_by_branch": {"1": 23, "2": 26, "3": 16, "4": 6, "5": 6, "6": 8, "7 to 21": 14}, "modes_that_carry_the_most_heat": [{"branch": 2, "at": "q = (1/11, 0, 0)", "equivalent_wavevectors": 4, "frequency_cm-1": 15, "speed_km_per_s": 2.5, "lifetime_ps": 120, "percent_of_heat": 4.8}, {"branch": 1, "at": "q = (1/11, 0, 0)", "equivalent_wavevectors": 4, "frequency_cm-1": 12, "speed_km_per_s": 2.1, "lifetime_ps": 160, "percent_of_heat": 4.3}, {"branch": 3, "at": "q = (1/11, 0, 0)", "equivalent_wavevectors": 4, "frequency_cm-1": 30, "speed_km_per_s": 4.8, "lifetime_ps": 23, "percent_of_heat": 3.4}, {"branch": 1, "at": "q = (1/11, 0, 1/7)", "equivalent_wavevectors": 8, "frequency_cm-1": 17, "speed_km_per_s": 1.8, "lifetime_ps": 85, "percent_of_heat": 3.2}, {"branch": 3, "at": "q = (1/11, 0, 1/7)", "equivalent_wavevectors": 8, "frequency_cm-1": 41, "speed_km_per_s": 4.3, "lifetime_ps": 14, "percent_of_heat": 2.8}, {"branch": 2, "at": "q = (1/11, 0, 1/7)", "equivalent_wavevectors": 8, "frequency_cm-1": 22, "speed_km_per_s": 2.6, "lifetime_ps": 36, "percent_of_heat": 2.6}, {"branch": 3, "at": "q = (0, 0, 1/7)", "equivalent_wavevectors": 2, "frequency_cm-1": 27, "speed_km_per_s": 4.3, "lifetime_ps": 44, "percent_of_heat": 2.6}, {"branch": 1, "at": "q = (0, 0, 1/7)", "equivalent_wavevectors": 2, "frequency_cm-1": 15, "speed_km_per_s": 2.3, "lifetime_ps": 120, "percent_of_heat": 2.2}], "heat_capacity_weighted_anharmonic_linewidth_percent_of_frequency": 3.1, "cubic_forces_at_classical_thermal_displacements_percent_of_harmonic": 16, "four_phonon_percent_of_heat_carrying_phonons_scattering": 13, "tunnelling_percent_of_conductivity": 7}, "structure": {"cell": {"a": 5.059, "c": 7.82}, "sites": [["Ag", "2a", 0, 0, 0], ["Al", "2b", 0, 0, 0.5], ["Ge", "2c", 0, 0.5, 0.25], ["O", "8g", 0.1417, 0.2533, 0.3764]], "relaxed_in": "r²SCAN", "starting_structure": "a calculated one from the Alexandria database"}, "ground_state": {"method": "r²SCAN", "program": "dft", "energy_above_hull_meV_per_atom": 63, "magnetic_order": "none"}, "notes_on_the_results": {"notes": ["The conductivity would be 15% higher without four-phonon scattering, and unchanged in the relaxation-time approximation.", "Our own correction for the longest sound waves, which phono3py's mesh samples poorly, gives 13% of the conductivity.", "The grains' walls are taken to scatter every phonon. The conductivity in grains includes 0.22 W/(m K) of tunnelling, which was calculated again with the walls' scattering added to the modes' widths. The values by axis within one grain include tunnelling.", "Tunnelling isn't calculated again for the mean values without four-phonon scattering and with one isotope of each element, but is held at 0.22 W/(m K).", "By the fitted force constants, the lowest optical mode at Γ is 71 cm⁻¹, moving the atoms mostly along c, with 60% of its kinetic energy on Ag, 16% on O and 15% on Ge; and the lowest mode of the waves that double the cell, at q = (1/2, 0, 1/2), is 35 cm⁻¹, moving the atoms mostly along c, with 67% of its kinetic energy on Ag, 15% on Ge and 14% on O. Under 40 cm⁻¹ the fit can be off by tens of cm⁻¹, and can hide a weak instability. A mode can be low because its atoms are heavy, so these shares needn't show which atom is held most loosely.", "A separate calculation of its harmonic spectrum, by frozen waves, found no imaginary mode at its own wavevectors."]}, "run_times": {"this_property": ["Drawing of randomly displaced supercells: 2 s on 4 vCPUs (AMD EPYC).", "r²SCAN single point, 210 runs: from 7 s (21 atoms, 9 k-points) to 23 s (35 atoms, 16 k-points) on 4 vCPUs (AMD EPYC), summing to 43 min.", "r²SCAN DFPT permittivity and Born charges with their ground state (7 atoms, 144 k-points, further k-points of its own for the field's response): 10 s on 16 vCPUs (AMD EPYC).", "phono3py and FourPhonon, phonon Boltzmann transport with three-phonon scattering and randomly sampled four-phonon processes, after a fit of force constants to given forces (7 atoms, 1,694 three-phonon q-points): 4.8 min on 16 vCPUs (AMD EPYC).", "Together these used 4.2 vCPU-hours."]}}